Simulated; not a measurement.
{"formula": "ZnScGaO4", "space_group": "Imma", "property": "electric field gradients and quadrupole couplings", "method": {"name": "r²SCAN", "program": "dft", "known_error": "In our tests on 74 crystals, 83 quadrupole couplings of various elements lay typically 10% from the measured ones, and within 25% four times in five, though small ones can be far off."}, "notes": ["The gradients are for atoms at rest. Vzz is the tensor's principal value of largest size. A coupling is the size of eQVzz/h, for the isotope's tabulated quadrupole moment Q (Stone, IAEA, INDC(NDS)-0833, 2021). A site's number counts its element's sites in the structure's order.", "The remaining notes are on the crystal's structure and ground state.", "The gap in r²SCAN is typically 20 to 30% too narrow, by our tests."], "caution": "Some of these results are doubtful; see the notes after them.", "structure": {"cell": {"a": 5.967, "b": 6.118, "c": 8.51}, "sites": [["Zn", "4e", 0, 0.25, 0.6225], ["Sc", "4a", 0, 0, 0], ["Ga", "4c", 0.25, 0.25, 0.25], ["O", "8h", 0, 0.0276, 0.2472], ["O", "8i", 0.2352, 0.25, 0.0148]], "relaxed_in": "r²SCAN", "starting_structure": "a calculated one from the Alexandria database"}, "values": {"sites": {"Zn": {"Vzz_1e21_V_per_m2": -0.51, "asymmetry": 0.03, "isotope": "67Zn", "quadrupole_coupling_size_MHz": 1.5, "highest_NQR_line_MHz": 0.45}, "Sc": {"Vzz_1e21_V_per_m2": -2.28, "asymmetry": 0.88, "isotope": "45Sc", "quadrupole_coupling_size_MHz": 12.2, "highest_NQR_line_MHz": 2.39}, "Ga": {"Vzz_1e21_V_per_m2": 1.0, "asymmetry": 0.04, "Vzz_axis": "along b", "isotope": "69Ga", "quadrupole_coupling_size_MHz": 4.15, "highest_NQR_line_MHz": 2.08}, "O1": {"Vzz_1e21_V_per_m2": -5.62, "asymmetry": 0.47, "isotope": "17O", "quadrupole_coupling_size_MHz": 3.48, "highest_NQR_line_MHz": 1.0}, "O2": {"Vzz_1e21_V_per_m2": 5.39, "asymmetry": 0.57, "isotope": "17O", "quadrupole_coupling_size_MHz": 3.34, "highest_NQR_line_MHz": 0.947}}}, "ground_state": {"method": "r²SCAN", "program": "dft", "energy_above_hull_meV_per_atom": 54, "magnetic_order": "none"}, "notes_on_the_results": {"notes": ["By Löwdin's projections, Ga's p orbital along the axis of Vzz holds 0.46 electrons, and the two across it 0.45 each on average. These counts move charge from anions to cations, so they compare only between sites with like neighbours, and to about 0.03 electron. In our tests an imbalance of under 0.2 electron followed the gradient poorly.", "Where the asymmetry is near 1, Vzz's sign and axis say little."]}, "run_times": {"this_property": ["r²SCAN single point with electric field gradients (14 atoms, 288 k-points): 18 s on 4 vCPUs (AMD EPYC).", "r²SCAN single point (14 atoms, 288 k-points): 29 s on 4 vCPUs (AMD EPYC).", "Together these used 3.1 vCPU-minutes."]}}